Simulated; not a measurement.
{"formula": "Zr3TaFe8", "space_group": "R3m", "property": "magnetocrystalline anisotropy and orbital moments", "method": {"name": "r²SCAN with spin–orbit coupling, in the projected form, by second variation, summed by tetrahedra, without the spins' canting", "program": "dft", "known_error": "On 20 ferromagnetic metals in our tests, given their measured structures and orders, it had the measured easy direction for 16 and the anisotropy constant within a factor of two for 10, but another order can reverse its sign. r²SCAN has no unique form for spins that can tilt. On 60 random magnets with small cells, in the DFT code but with smearing, older PAW data and coarser k-meshes, the spin–orbit part in its multicollinear form, which we trust less, differed from the projected form's by a median of 21%, and had the other sign for 6."}, "notes": ["The anisotropy field is 2K/M, the magnetic hardness is √(K/μ₀M²), and the bound on the energy product is for a coercivity as large as that field.", "With so heavy an element, second variation can be a third off a self-consistent result.", "The anisotropy is for 0 K, and includes the dipolar energy. We haven't tested the orbital moments against measurements.", "An element's sites are numbered as they come in the structure.", "The remaining notes are on the crystal's structure and ground state.", "r²SCAN puts the magnetic metals Cr, Fe and Co too low in energy beside many of their compounds, so one that has been made can seem unstable, most of all where that element is among its competing phases.", "The magnetic orders were compared without spin–orbit coupling, which is strong on Ta, and can change which is lowest.", "r²SCAN can give a metal moments that are too large, or that the real one lacks, and can choose the wrong order."], "structure": {"cell": {"a": 4.974, "c": 24.385}, "sites": [["Zr", "3a", 0, 0, 0], ["Zr", "3a", 0, 0, 0.1258], ["Zr", "3a", 0, 0, 0.502], ["Ta", "3a", 0, 0, 0.6261], ["Fe", "3a", 0, 0, 0.3132], ["Fe", "3a", 0, 0, 0.8135], ["Fe", "9b", 0.1672, 0.8328, 0.3956], ["Fe", "9b", 0.1665, 0.8335, 0.8979]], "relaxed_in": "r²SCAN", "starting_structure": "a calculated one from the Materials Project"}, "values": {"anisotropy_constant_MJ_per_m3": 1.36, "anisotropy_energy_meV_per_magnetic_atom": 0.18, "easy_axis": "c", "direction_is_clear_of_the_k_point_error": true, "anisotropy_field_T": 3.5, "magnetic_hardness_parameter": 1.34, "bound_on_the_energy_product_kJ_per_m3": 189, "spin_magnetisation_T": 0.97, "orbital_moments_μB": {"spins along c": {"Zr1": -0.048, "Zr2": -0.023, "Zr3": -0.007, "Ta": 0.007, "Fe1": 0.066, "Fe2": 0.048, "Fe3": 0.044, "Fe4": 0.05}, "spins along a": {"Zr1": -0.029, "Zr2": -0.012, "Zr3": -0.025, "Ta": -0.004, "Fe1": 0.046, "Fe2": 0.046, "Fe3": 0.049, "Fe4": 0.052}}}, "ground_state": {"method": "r²SCAN", "program": "dft", "energy_above_hull_meV_per_atom": 16, "magnetic_order": "ferrimagnetic"}, "notes_on_the_results": {"notes": ["Spin–orbit coupling is added to the collinear state by second variation. In r²SCAN the spin moments within atomic spheres are Zr1 −0.57, Zr2 −0.69, Zr3 −0.64, Ta −0.75, Fe1 2.47, Fe2 2.49, Fe3 2.48, Fe4 2.48 μB. The magnetic atoms are taken to be those of Fe1, Fe2, Fe3 and Fe4.", "The easy axis is c. Spins at right angles to it, along a, cost 0.184 meV per magnetic atom more, so K = 1.36 MJ/m³, to within about 0.02 from the k-points and how they are summed.", "In meV per magnetic atom, the energy along a less that along c is made of +0.181 from spin–orbit coupling in second variation with smearing, +0.004 from removing the smearing and +0.000 from the dipolar fields between the atoms (without a sample's shape). Half the change in each element's spin–orbit energy is Zr −0.046, Ta +0.210, Fe +0.006. That splits what two elements cause together equally between them, and would add up to the first part if second order were exact.", "Orbital moments are means over a site's atoms, projected on orthogonalised (Löwdin) atomic orbitals, in second variation, and positive where parallel to the atom's spin.", "The dipolar part is summed over the spin density of the run without spin–orbit coupling. It leaves out each atom's field on itself, taking an atom to be all the points that lie nearest to it.", "In its projected form, r²SCAN sees the spin density only along the direction that is being tested, so a tilt of the spins away from that direction has no exchange field. Symmetry lets the spins cant when they lie along some of these directions. The projected form leaves out the energy of that canting, which can exceed the whole anisotropy, and reverse its sign.", "The finest k-mesh has 6,912 points. The directions' energies are summed on it by tetrahedra, which have no smearing but converge more slowly with the k-mesh. The density, the spin and orbital moments and the elements' shares have a Gaussian smearing of 0.1 eV. The PAW data and the cutoff, of 561 eV, are the defaults of the DFT code."]}, "run_times": {"this_property": ["r²SCAN single point (12 atoms, 256 k-points, spin-polarised): 33 s on 8 vCPUs (Intel Xeon).", "NumPy and SciPy, dipolar sum over the spin density: 6 s on 8 vCPUs (Intel Xeon).", "r²SCAN single point with force-theorem magnetic anisotropy, continued from the converged state, 2 runs (12 atoms, 256 k-points, spin-polarised): 5.2 min (2,048-point k-mesh for the non-self-consistent bands) and 13 min (6,912-point k-mesh for the non-self-consistent bands) on 8 vCPUs (Intel Xeon).", "Together these used 2.5 vCPU-hours."]}}